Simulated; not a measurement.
{"formula": "CrPdAl2", "space_group": "P4/mmm", "property": "plasma frequency and Fermi velocity", "method": {"name": "r²SCAN", "program": "The DFT code and BoltzTraP2 26.3.1", "known_error": "In our tests on 28 metals, its plasma frequencies missed the measured ones by 13% in the median and were mostly too high, most of all in the magnets Fe and FeSn, at 1.7 and 2.6 times the measured."}, "notes": ["BoltzTraP2 interpolated the bands from 180 irreducible k-points. The sums over the Fermi surface are at 300 K, without spin–orbit coupling. The plasma frequency is Drude's, unscreened. All electrons are taken to have one mean free path λ, which isn't calculated. Correlations that make electrons heavier are left out.", "These are the figures of the magnetic order that is given, and can change much with that order.", "The remaining notes are on the crystal's structure and ground state.", "r²SCAN puts the magnetic metals Cr, Fe and Co too low in energy beside many of their compounds, so one that has been made can seem unstable, most of all where that element is among its competing phases.", "r²SCAN can give a metal moments that are too large, or that the real one lacks, and can choose the wrong order."], "structure": {"cell": {"a": 3.096, "c": 6.025}, "sites": [["Cr", "1a", 0, 0, 0], ["Pd", "1b", 0, 0, 0.5], ["Al", "2h", 0.5, 0.5, 0.2576]], "relaxed_in": "r²SCAN", "starting_structure": "a calculated one from the Alexandria database"}, "values": {"plasma_frequency_eV": 4.26, "rms_fermi_velocity_1e5_m_per_s": 6.27, "resistivity_times_mean_free_path_1e-16_ohm_m2": 17.6, "lowest_plasma_frequency_eV": 2.73, "highest_plasma_frequency_eV": 4.85, "resistivity_times_mean_free_path_along_best_axis_1e-16_ohm_m2": 13.8, "resistivity_times_mean_free_path_along_worst_axis_1e-16_ohm_m2": 39.4}, "ground_state": {"method": "r²SCAN", "program": "dft", "energy_above_hull_meV_per_atom": 59, "magnetic_order": "antiferromagnetic"}, "notes_on_the_results": {"notes": ["The plasma frequency is 4.85 eV in the ab plane and 2.73 along c, with a root mean square of 4.26. On their own k-mesh, these sums have 0.26 states per eV and atom at the Fermi level.", "The resistivity times λ is 13.8 × 10⁻¹⁶ Ω m² in the ab plane and 39.4 along c, with a harmonic mean of 17.6."]}, "run_times": {"this_property": ["r²SCAN single point with band energies, 3 runs (8 atoms, 800 k-points, spin-polarised): from 5 s (bands at 87 k-points) to 42 s (bands at 320 k-points) on 16 vCPUs, summing to 60 s.", "BoltzTraP2, band interpolation and Boltzmann transport, 2 runs (8 atoms, 10 bands): 8 s (180 irreducible k-points) and 9 s (87 irreducible k-points) on 4 vCPUs (AMD EPYC).", "Together these used 17 vCPU-minutes."]}}